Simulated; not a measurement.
{"formula": "Ca4Ir6O19", "space_group": "I23", "property": "Bader charges", "method": {"name": "r²SCAN, with Bader's analysis of the density", "program": "our DFT code", "known_error": "In our tests on over 100 crystals, our DFT code's and VASP's mean charges of an element differed by 0.01 e in the median, and by about 0.3 e at most, in perchlorates, where our DFT code's match a calculation with all the electrons."}, "notes": ["Sites are numbered by element in the order of the structure's list, and are given only where an element's atoms differ by 0.05 e or more.", "A Bader charge is not an oxidation state: in a salt it's usually smaller, and in an alloy it also counts how the atoms share the space.", "Our own script averages the atoms' charges, and gives any maximum of the density on a bond between two like atoms of a non-metal or metalloid to those atoms.", "Electrons between the atoms, as in an electride, count as an atom's unless the density has a maximum there.", "The values leave out spin–orbit coupling.", "The remaining notes are on the crystal's structure and ground state.", "Without a U, r²SCAN can turn an insulating oxide or halide with moments into a metal.", "The magnetic orders were compared without spin–orbit coupling, which is strong on Ir, and can change which is lowest.", "r²SCAN can give a metal moments that are too large, or that the real one lacks, and can choose the wrong order."], "caution": "The crystal's structure or ground state is in some doubt; see the notes after the results.", "values": {"mean_charges_e": {"Ca": 1.65, "Ir": 2.06, "O": -1.0}, "charges_of_unlike_sites_e": {"O1": -1.47, "O2": -0.98, "O3": -0.97}, "mean_basin_volumes_Å3": {"Ca": 13.2, "Ir": 11.0, "O": 13.3}}, "structure": {"cell": {"a": 9.075}, "sites": [["Ca", "8c", 0.1429, 0.1429, 0.1429], ["Ir", "12e", 0.1645, 0.5, 0], ["O", "2a", 0, 0, 0], ["O", "12d", 0.3574, 0, 0], ["O", "24f", 0.0052, 0.2862, 0.3263]], "relaxed_in": "r²SCAN", "starting_structure": "a calculated one from the Alexandria database"}, "ground_state": {"method": "r²SCAN", "program": "our DFT code", "energy_above_hull_meV_per_atom": 36, "magnetic_order": "antiferromagnetic"}, "notes_on_the_results": {"notes": ["The remaining notes are on the crystal's structure and ground state.", "Spin–orbit coupling takes the ground state's density of states at the Fermi level from 0.19 to 0.33 per eV per atom.", "By the formula's charges, its Ir has four 5d electrons, and in an octahedron spin–orbit coupling usually leaves such an ion with no moment (J = 0). So the real crystal may well have no moments on Ir, and no order of them. In our tests K₂OsBr₆ and Ba₂YIrO₆ kept their moments even with the coupling, though both are really non-magnetic (Warzanowski et al., doi:10.1103/PhysRevB.108.125120, 2023; and Hammerath et al., arXiv:1707.06027, 2017).", "Spin–orbit coupling takes the ground state's largest spin moment from 0.63 to 0.40 μB."]}, "run_times": {"this_property": ["Our DFT code, r²SCAN single point with Bader charges (58 atoms, 128 k-points, spin-polarised): 1.8 min on 16 vCPUs (AMD EPYC)."]}}